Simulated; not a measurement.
{"property": "capture of carriers at a defect's level", "host": "4H-SiC", "formula": "SiC", "space_group": "P6_3mc", "defect": "Nb on a site of Si", "symbol": "Nb_Si", "level": "(+1/0)", "lies_on": "the quasi-cubic site of Si", "series": ["Capture at the levels of Nb_Si in 4H-SiC", "Capture at the (+1/0) level of Nb_Si in 4H-SiC, alone and with a neighbouring defect", "Capture at the (+1/0) level of defects on a site of Si in 4H-SiC", "Capture at the (+1/0) level of Nb on a group-IV site, in several hosts"], "method": "Every value is calculated by DFT, and not measured, in our plane-wave PAW DFT code. Each is under its method's name: the screened hybrid HSE06; DD-r²SCAN, which is r²SCAN with a share of 1/ε∞ = 0.151 of unscreened exact exchange; the middle-range hybrid HISS; or plain r²SCAN, whose gap is too narrow. The cell has 160 sites, on r²SCAN's lattice, with a shifted 2×2×2 k-mesh and smooth cutoffs centred on 390 eV (HSE06, DD-r²SCAN, HISS and r²SCAN). Each charge's start came from a search of many sites, shapes and spins in r²SCAN and HSE06. HSE06 relaxed those starts. To find two states that a downhill path joins, one charge's structure is then given the other charge and relaxed. Each method relaxed both states at those spins, and followed each along the line through the minima, with closed shells kept unpolarised. Lower electronic states were searched for at both minima's structures, and not at the other points. The points take a looser SCF tolerance than the default, which moved a test's energy by under 0.2 meV. Where the carrier leaves its orbital on the defect, the difference of the two curves is extended as a straight line. Levels have Kumagai and Oba's correction (Phys. Rev. B 89, 195205), and count from that method's own band edges. The ions beyond the cell are added, as a second vibration that a point charge displaces, to the relaxation energies, Huang–Rhys factors, light, barriers and cross-sections. Cross-sections follow Alkauskas, Yan and Van de Walle (Phys. Rev. B 90, 075202), on each method's anharmonic curves. All take HSE06's electron–phonon coupling with the bands within 26 meV of the edge, uncorrected for the cell's charge, and a point charge's Sommerfeld factor at HSE06's harmonic mean mass. That analysis is by our own code. There is no spin–orbit coupling, dispersion term, vibrational entropy or narrowing of the gap by vibrations.", "lab_check": {"result": "This kind missed most of the marks that were set before it was compared with measurements. Only its levels passed. The figures are HSE06's, mostly for Si, Ge and GaN, and no gate oxide or silicon nitride was checked.", "levels": "Passed in HSE06 and DD-r²SCAN, and missed in the other two. 55 of 57 were found, and missed by 0.13 eV on average (10% of the gap), and by up to 0.67. DD-r²SCAN's missed by 0.13, HISS's by 0.18 and r²SCAN's by 0.28. Differences within a host missed by 0.14 eV, which is 90% of their mean size, though those over 0.2 eV had the right sign in 93% of pairs. The only three in oxides (Ga₂O₃ and ZnO) were all about 0.4 eV too shallow (34 to 71% of their depth). HSE06's gaps of GaN and AlN are 8% too narrow, and the other hybrids' 5 to 16% too wide. Oxides' gaps may be further off.", "relaxation_energies": "Missed. 20 were too large by 0.17 eV on average (53% of the measured mean), as an offset and not a factor, and the other hybrids' were larger still. In GaN about 0.07 eV of that comes from how the measured ones are defined. Changes within a host were good to 28%, and those over 0.1 eV had the right sign in 96% of pairs. Ten phonon energies were 37% too low, largely as they leave out the ions beyond the cell.", "light": "Missed. All 16 energies were too low, by 0.45 eV on average (17%; DD-r²SCAN's missed by 12% and HISS's by 11%) and by up to 1.3 in ZnO, though changes over 0.2 eV within a host all had the right sign. Ten widths in GaN were within 11% on average, but their order was unreliable.", "cross_sections": "Missed badly. 30 of 44 got a value. The 16 that release under three times their relaxation energy were off by a median factor of 10, and by up to 10⁵. The other 14 were off by a median factor of about 6,000, and by up to 10¹⁰ or more, nearly all too low, as were all 7 at attractive centres.", "barriers": "Missed. The cross-sections' own had a value for only 11, which missed by 0.02 eV on average, or as much as their size. Of the 16 classical barriers on the curves, 8 were under 0.1 eV, and the rest were 0.12 to 2.3 eV. So a high barrier or a small cross-section here doesn't show that the real capture is slow."}, "known_error": "A random sample, of 69 levels of 25 defects, was repeated in HSE06 in a cell about twice as large, at one k-point. In gaps over 2 eV the levels moved by 0.3% of the gap on average, the relaxation energies by 1.5% of their mean and the barriers by 5% of theirs. In narrower gaps those were 1.3%, 7% and 27%, the last mostly in a few cases. Cross-sections typically moved under twofold, but at worst by over 10⁵ (in Ge). By the later, fuller set of those repeats, about one in nine distances between the minima, and one in seven Huang–Rhys factors, moved by 10% or more. Searching 26 crossings in all coordinates changed their barriers by about 20% of their mean, and lowered 5 by over 0.1 eV. In a small cell, VASP's HSE06 repeated 172 sums of the two relaxation energies to 0.3% of their mean in the wider gaps, and to 0.5% in the narrower. In one more it ended in another electronic state, and was 55% higher. A barrier that rests on an extended curve is rough. Searching 47 defects again, with three times the random moves, found a state that was over 0.1 eV lower at 5 of their 154 stable charges (3%), all in oxides.", "definitions": "Q is the mass-weighted distance along the straight line from the higher charge's minimum (x = 0) to the lower's (x = 1). A charge's relaxation energy is its energy at the other's structure above its own minimum. Its phonon energy is from the cell's curvature along Q about that minimum, and its Huang–Rhys factor counts the phonons in its relaxation. A barrier on the curves is the least classical energy at which the two states meet, with the carrier at its band's edge. Tunnelling or a crossing off the line can make a real activation energy far lower, and a repulsive centre's field adds to it. Marcus's is (released − λ)²/4λ, for the mean relaxation energy λ, where the two are within twofold. A capture is inverted if it releases more than the final charge's relaxation energy. Light's energies are vertical ones, between the level and that band's edge. They're given where they lie in the gap and both charges keep the carrier on the defect, and don't show that it glows. A width is at half height, for a Gaussian. It takes one vibration along the line for all those in the cell, and so is narrower than they would give wherever soft and stiff ones both take part. A cross-section is for direct capture by many phonons alone, into one final structure, and is the coefficient over √(3kT/m), with the density-of-states mass. It leaves out capture through excited or hydrogen-like states, other vibrations, Auger capture and light, so a real one can be far larger. The carrier is taken to be in its band, though many oxides trap holes by themselves. A host's atom between the sites, with an empty site beside it, has sometimes just swung aside by about 1 Å, with its bonds whole. A small v is a vacancy.", "band_gap_eV": {"HSE06": 3.14, "DD-r²SCAN": 3.5, "HISS": 3.68, "r²SCAN": 2.61}, "level_above_valence_band_eV": {"HSE06": 2.1, "DD-r²SCAN": 2.22, "HISS": 2.28, "r²SCAN": 1.78}, "distance_between_the_minima_u½Å": {"HSE06": 1.11, "DD-r²SCAN": 1.05, "HISS": 1.0, "r²SCAN": 1.09}, "longest_move_of_an_atom_Å": {"HSE06": 0.09, "DD-r²SCAN": 0.09, "HISS": 0.08, "r²SCAN": 0.09}, "part_of_each_relaxation_energy_from_ions_beyond_the_cell_eV": 0.09, "states": [{"charge": 1, "net_spin_μB": 0, "structure_in_HSE06": "One Nb lies on a 4-fold site of Si, with 4 C at 2.01 to 2.04 Å.", "relaxation_energy_eV": {"HSE06": 0.37, "DD-r²SCAN": 0.37, "HISS": 0.4, "r²SCAN": 0.35}, "phonon_energy_meV": {"HSE06": 45, "DD-r²SCAN": 47, "HISS": 52, "r²SCAN": 43}, "Huang_Rhys_factor": {"HSE06": 7.1, "DD-r²SCAN": 6.8, "HISS": 6.8, "r²SCAN": 6.7}}, {"charge": 0, "net_spin_μB": 1, "structure_in_HSE06": "One Nb lies on a 4-fold site of Si, with 4 C at 2.03 to 2.12 Å.", "relaxation_energy_eV": {"HSE06": 0.34, "DD-r²SCAN": 0.35, "HISS": 0.38, "r²SCAN": 0.32}, "phonon_energy_meV": {"HSE06": 42, "DD-r²SCAN": 44, "HISS": 49, "r²SCAN": 40}, "Huang_Rhys_factor": {"HSE06": 6.8, "DD-r²SCAN": 6.6, "HISS": 6.7, "r²SCAN": 6.4}}], "electron_capture": {"reaction": "Nb_Si(+1) + e⁻ → Nb_Si(0)", "centre": "attractive", "energy_released_eV": {"HSE06": 1.04, "DD-r²SCAN": 1.28, "HISS": 1.4, "r²SCAN": 0.82}, "barrier_rests_on_an_extended_curve_in": "HSE06, DD-r²SCAN and HISS", "Marcus's_barrier_eV": {"HSE06": 0.33, "DD-r²SCAN": 0.59, "HISS": 0.64, "r²SCAN": 0.18}, "emitted_light_eV": {"HSE06": 0.7, "DD-r²SCAN": 0.94, "HISS": 1.02, "r²SCAN": 0.51}, "its_width_at_0_K_eV": {"HSE06": 0.34, "DD-r²SCAN": 0.34, "HISS": 0.37, "r²SCAN": 0.32}, "absorbed_light_that_frees_the_carrier_eV": {"HSE06": 1.42, "DD-r²SCAN": 1.66, "HISS": 1.8, "r²SCAN": 1.17}, "doubts_on_the_cross_section": "In HSE06 the capture releases over three times its relaxation energy, where one vibration gives far too little, and other routes usually take over. With the coupling at Nb_Si(+1) instead, HSE06 gives 1.4e-18 cm². An attractive centre often captures much faster through its hydrogen-like states.", "direct_multiphonon_cross_section_at_300_K_cm²": {"HSE06": 1.5e-17, "DD-r²SCAN": 3.9e-19, "HISS": 2.8e-19, "r²SCAN": 1.6e-16}, "its_range_among_the_hybrids_in_decades": 1.7, "in_HSE06": {"coupling_eV_per_u½Å": 0.017, "coupling_taken_at": "Nb_Si(0)", "Sommerfeld_factor_at_300_K": 9.5, "coefficient_at_300_K_cm³_per_s": 3e-10, "cross_section_cm²": {"150 K": 1.9e-17, "450 K": 1.9e-17}, "its_activation_energy_near_300_K_eV": 0.0}}, "hole_capture": {"reaction": "Nb_Si(0) + h⁺ → Nb_Si(+1)", "centre": "neutral", "energy_released_eV": {"HSE06": 2.1, "DD-r²SCAN": 2.22, "HISS": 2.28, "r²SCAN": 1.78}, "Marcus's_barrier_eV": {"HSE06": 2.11, "DD-r²SCAN": 2.38, "HISS": 2.27, "r²SCAN": 1.6}, "emitted_light_eV": {"HSE06": 1.72, "DD-r²SCAN": 1.84, "HISS": 1.88, "r²SCAN": 1.44}, "its_width_at_0_K_eV": {"HSE06": 0.36, "DD-r²SCAN": 0.37, "HISS": 0.39, "r²SCAN": 0.35}, "absorbed_light_that_frees_the_carrier_eV": {"HSE06": 2.44, "DD-r²SCAN": 2.57, "HISS": 2.67, "r²SCAN": 2.1}, "doubts_on_the_cross_section": "In HSE06 the capture releases over three times its relaxation energy, where one vibration gives far too little, and other routes usually take over.", "direct_multiphonon_cross_section_at_300_K_cm²": {"HSE06": "under 1e-24", "DD-r²SCAN": "under 1e-24", "HISS": "under 1e-24", "r²SCAN": 3.6e-24}, "in_HSE06": {"coupling_eV_per_u½Å": 0.0076, "coupling_taken_at": "Nb_Si(+1)", "Sommerfeld_factor_at_300_K": 1.0}}, "agreement_between_methods": {"the_level_lies": {"in the gap's upper half": "HSE06, DD-r²SCAN, HISS and r²SCAN"}, "the_lower_barrier_on_the_curves_is": {"the electron's": "HSE06, DD-r²SCAN, HISS and r²SCAN"}, "the_electron's_capture_is": {"inverted": "HSE06, DD-r²SCAN, HISS and r²SCAN"}, "the_hole's_capture_is": {"inverted": "HSE06, DD-r²SCAN, HISS and r²SCAN"}, "range_of_λ_among_the_hybrids_as_percent_of_its_mean": 10}, "atoms_in_HSE06": {"orbital_that_takes_the_carrier": "By Löwdin's projections at x = 0.5 and one k-point, which can make like atoms differ, it has 72% on Nb1 (mostly d), and 2% on the half of the atoms that is furthest from the defect.", "bonds_and_near_distances_that_change_most_Å_from_+1_to_0": ["C5–Nb1 3.045 → 2.937", "C4–Nb1 2.035 → 2.120", "C1–Nb1 2.013 → 2.062", "C2–Nb1 2.013 → 2.060", "Si2–C2 1.883 → 1.848", "Si1–C1 1.884 → 1.849"], "columns": "atom | place at x = 0, in Å from the defect's middle | move to x = 1, in Å | moments at x = 0 and 1, in μB | Bader charges likewise", "nearest_atoms": ["Nb1 | 0.00 0.00 0.00 | 0.04 0.02 -0.08 | 0.00 0.67 | 2.06 1.84", "C1 | 0.00 -1.92 -0.60 | -0.02 -0.04 -0.02 | 0.00 0.02 | -2.52 -2.62", "C2 | -1.67 0.96 -0.60 | -0.05 0.01 -0.02 | 0.00 0.02 | -2.52 -2.62", "C3 | 1.67 0.96 -0.60 | 0.07 0.04 0.00 | 0.00 0.01 | -2.52 -2.60", "C4 | 0.00 0.00 2.04 | 0.01 0.01 0.00 | 0.00 0.02 | -2.53 -2.63", "C5 | 0.00 0.00 -3.04 | 0.00 0.00 0.03 | 0.00 0.00 | -2.84 -2.83", "Si1 | -1.57 -2.71 0.07 | 0.01 0.00 0.00 | 0.00 0.01 | 2.87 2.87", "Si2 | -3.13 -0.01 0.07 | 0.00 0.01 0.00 | 0.00 0.01 | 2.87 2.87"]}, "curves_in_HSE06": {"columns": "x | Q in u½Å | the cell's energy in eV above its own minimum, of Nb_Si(+1) | of Nb_Si(0). Brackets mark a point that the curve leaves out, as one charge's electrons are changing their state there or before it, and a dash one that wasn't obtained.", "points": ["-2.87 | -3.18 | 2.607 | –", "-2.13 | -2.36 | 1.407 | –", "-1.41 | -1.57 | 0.608 | (1.399)", "-0.70 | -0.77 | 0.145 | 0.721", "0.00 | 0.00 | 0.000 | 0.254", "0.25 | 0.28 | 0.018 | 0.144", "0.50 | 0.55 | 0.072 | 0.064", "0.75 | 0.83 | 0.160 | 0.016", "1.00 | 1.11 | 0.283 | 0.000", "1.74 | 1.93 | 0.835 | 0.141", "2.53 | 2.80 | 1.717 | 0.600", "3.33 | 3.69 | 2.912 | 1.398", "4.19 | 4.63 | 4.466 | 2.598"]}, "host_crystal": {"primitive_cell_Å": ["3.0779 0.0000 0.0000", "-1.5390 2.6655 0.0000", "0.0000 0.0000 10.0772"], "supercell_matrix": [[0, 4, 0], [2, -1, -1], [-5, -2, 0]], "nearest_image_Å": 12.3, "means_over_directions_in_r²SCAN": {"optical_permittivity": 6.64, "static_permittivity": 10.0, "mean_longitudinal_optical_phonon_meV": 121}, "masses_of_one_band_and_valley_in_HSE06": {"electron": {"density_of_states": 0.35, "harmonic_mean": 0.34}, "hole": {"density_of_states": 1.6, "harmonic_mean": 0.68}}}, "run_times": ["HSE06 relaxation and search for lower electronic states in our DFT code, 3 runs (160 atoms): 19 to 48 s each on one H200.", "HSE06 in our DFT code: both charges' relaxations, the points of both curves, and the searches for lower electronic states (160 atoms): 215 s on one H200.", "HSE06 relaxation of the perfect supercell, and band edges in the primitive cell, in our DFT code (160 atoms): 12 s on one H200.", "HSE06 electron–phonon couplings with the band edges in our DFT code (160 atoms): 110 s on one H200.", "DD-r²SCAN in our DFT code: both charges' relaxations, the points of both curves, and the searches for lower electronic states (160 atoms): 261 s on one H200.", "DD-r²SCAN relaxation of the perfect supercell, and band edges in the primitive cell, in our DFT code (160 atoms): 15 s on one H100.", "HISS in our DFT code: both charges' relaxations, the points of both curves, and the searches for lower electronic states (160 atoms): 246 s on one H200.", "HISS relaxation of the perfect supercell, and band edges in the primitive cell, in our DFT code (160 atoms): 33 s on one H200.", "r²SCAN in our DFT code: both charges' relaxations, the points of both curves, and the searches for lower electronic states (160 atoms): 626 s on 32 vCPUs (AMD EPYC).", "r²SCAN relaxation of the perfect supercell, and band edges in the primitive cell, in our DFT code (160 atoms): 17 s on 32 vCPUs (AMD EPYC)."]}